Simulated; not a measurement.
{"property": "formation energy and charge levels of a defect in a 2D semiconductor or insulator", "host": "monolayer MoSSe (Janus 2H)", "formula": "MoSSe", "defect": "F on a site of S", "symbol": "F_S", "series": ["Atoms on a site of S, in monolayer MoSSe, with what is put in changing", "Monolayers with F on the site of an anion, with the host changing"], "method": "Plane-wave PAW DFT in our DFT code, on a free-standing monolayer that repeats only in its plane, with no symmetry and no vibrations. r²SCAN+rVV10 made 71 rough relaxations in a cell of 48 sites at one k-point, from different sites, remade bonds, random moves and net spins, and from the lowest neutral shapes among 120 relaxations in the learned potential PET-MAD and in another. r²SCAN+rVV10 relaxed the lowest few at each charge in the main cell of 108 sites at Γ, and HSE06, which has no dispersion here, relaxed the lowest few of those, and each charge's shape at the next. r²SCAN+rVV10 also tried HSE06's lowest. rev-vdW-DF2 relaxed only r²SCAN+rVV10's lowest, or failing that HSE06's. Each of these three functionals has its own lattice, which is held. Forces were brought under 0.025 eV/Å. The charges from −2 to +2 were tried. The screened hybrid is a single point on HSE06's structure. It is r²SCAN with a share of exact exchange that follows the sheet's calculated screening, from 6% at short range to 100% at long range. Spin–orbit coupling is only in the values that name it, which are single points with any moment along the normal. Each listed charge's lowest state in the main cell was tested by our DFT code's search for lower electronic states. A charged cell is corrected to a lone defect by our own form of the dielectric-slab correction (after Komsa and others, Phys. Rev. X 4, 031044), with r²SCAN+rVV10's static polarisabilities and the far atoms' potentials.", "lab_check_and_known_error": "This kind missed its lab check for levels, sites and ionisation energies, and passed it for the type of doping. The levels were measured by tunnelling in Mo and W dichalcogenides on substrates, while these sheets are free, and are themselves uncertain by 0.1 to 0.35 eV. With spin–orbit shifts added, HSE06's one-electron levels missed 21 measured depths by 0.30 eV on average (14% of the gap, against a mark of 10%), mostly by being shallower, and ordered 87% of clearly different pairs rightly. Its charge transition levels missed 12 by 0.29 eV (15%), the screened hybrid's by 0.27 (14%), and both ordered only 55% rightly. HSE06 had the measured type of doping in 24 of 26 cases, and the site, shape or spin in 10 of 14, some of them measured on thicker crystals, and two hosts' ionisation energies missed by 3% on average. Before doubtful measurements were set aside those were 25 of 29, 10 of 15 and, for three hosts, 6%. No formation energy was checked against a measurement. In r²SCAN+rVV10, and mostly in Mo and W dichalcogenides, a cell about twice as large moved formation energies and levels by 0.02 eV on average (under 1% of the mean energy or gap), though a shallow carrier's can move by 0.2. In that functional VASP repeated 49 formation energies to 0.02 eV on average (0.7% of their mean size), and 99 levels to under 0.01 eV (0.3% of the gap). In 59 cases from across this kind, a search with three times the starts found an HSE06 state that was over 0.1 eV lower (4% of a typical gap) at 10 of 195 charges, by up to 0.85 eV, though at none in a Mo or W dichalcogenide.", "definitions": "A defect counts as named while its guests stay near their sites and no other atom leaves its own by most of a bond. Other defects of the same atoms, such as swaps, weren't searched in full. Charge transition levels are thermodynamic, between the lowest shapes and spins found at each charge, and include the weakly screened energy of charging a sheet in vacuum. Of the band gaps, only the screened hybrid's and G₀W₀'s have that energy too, so a level just beyond another method's edge (a negative depth) can be inside a free sheet's gap. The screened hybrid's depths can be a few tenths of an eV too large, as its gap is mostly wider than G₀W₀'s and lacks spin–orbit coupling. A substrate or a dielectric would narrow the gap, and make donors and acceptors shallower. A carrier spreads over the cell if its mean weight on the outer half of the atoms is over 60% of that on all. A charge that is only such a carrier isn't counted, and a method that doesn't hold a charge has no value for its levels. A defect that is positive at mid-gap acts as a donor, and one that is negative as an acceptor, while a neutral one may still be a deep trap. There two charges are given where a level lies within 0.1 eV, and a neutral defect's spread carrier counts as given up. The screening length is 2π times the in-plane polarisability. One-electron levels are Kohn–Sham eigenvalues above that method's valence band, aligned by the far atoms with no charge correction. They're among the ten bands on either side of the last filled one, less those that spread over the cell. Without spin or spin–orbit coupling each holds two electrons. HSE06's solid reservoirs have r²SCAN+rVV10's cells, which are scaled to its own minimum unless they hold layers, chains or molecules. In a limit that is rich in one of the host's elements, the monolayer sets the other's, and no further compound is considered. A method in which the monolayer is unstable against its elements has no such limits. Heights count from the bent sheet, and nearest atoms are in Å from the defect's middle, with z along the normal. Moments are Hirshfeld's. A small v is a vacancy.", "notes": ["F_S(-1) has another spin within 0.05 eV in HSE06, so its spin is undecided.", "At the charge +2, r²SCAN+rVV10 didn't hold a further hole at the defect.", "At the charge -2, HSE06 didn't hold a further electron at the defect."], "host_values": {"vacuum": "Energies count from the mean of the two faces' vacuum levels. In HSE06 that of the S face, at positive z, lies 0.78 eV above the Se face's.", "lattice_constants_Å": {"HSE06": [3.215], "r²SCAN+rVV10": [3.237], "rev-vdW-DF2": [3.236]}, "bonds_in_HSE06_Å": {"Mo–S": [2.4], "Mo–Se": [2.5]}, "band_gap_eV": {"HSE06": 2.1, "screened hybrid": 2.59, "r²SCAN+rVV10": 1.67, "rev-vdW-DF2": 1.61, "r²SCAN+rVV10 with spin–orbit coupling": 1.6, "G₀W₀ from r²SCAN, on HSE06's structure": 2.33}, "valence_band_from_the_vacuum_eV": {"HSE06": -6.07, "screened hybrid": -6.33, "r²SCAN+rVV10": -5.88, "rev-vdW-DF2": -5.86, "r²SCAN+rVV10 with spin–orbit coupling": -5.82}, "static_screening_length_in_r²SCAN+rVV10_Å": 46.3, "formation_energy_eV_per_formula_unit": {"HSE06": -2.58, "r²SCAN+rVV10": -2.38, "rev-vdW-DF2": -2.23}}, "formation_energy_when_neutral_eV": {"from F₂ gas and α-S": {"HSE06": -0.24, "r²SCAN+rVV10": -0.52, "rev-vdW-DF2": -0.28}}, "charge_with_the_Fermi_level_at_mid_gap": {"HSE06": "+1 or 0", "screened hybrid": "+1", "r²SCAN+rVV10": "+1 or 0", "rev-vdW-DF2": "+1"}, "charges_stable_within_the_gap": {"HSE06": [1, 0], "screened hybrid": [1, 0, -1]}, "charge_transition_levels": [{"transition": "(+1/0)", "from_the_vacuum_eV": {"HSE06": -4.98, "screened hybrid": -4.93, "r²SCAN+rVV10": -4.95, "rev-vdW-DF2": -4.92, "r²SCAN+rVV10 with spin–orbit coupling": -4.95}, "above_the_valence_band_eV": {"HSE06": 1.09, "screened hybrid": 1.41, "r²SCAN+rVV10": 0.93, "rev-vdW-DF2": 0.94, "r²SCAN+rVV10 with spin–orbit coupling": 0.87}, "below_the_conduction_band_eV": {"HSE06": 1.02, "screened hybrid": 1.19, "r²SCAN+rVV10": 0.74, "rev-vdW-DF2": 0.67, "r²SCAN+rVV10 with spin–orbit coupling": 0.73}}, {"transition": "(0/-1)", "from_the_vacuum_eV": {"HSE06": -3.96, "screened hybrid": -3.93, "r²SCAN+rVV10": -4.0, "rev-vdW-DF2": -4.0, "r²SCAN+rVV10 with spin–orbit coupling": -4.0}, "above_the_valence_band_eV": {"HSE06": 2.11, "screened hybrid": 2.41, "r²SCAN+rVV10": 1.88, "rev-vdW-DF2": 1.86, "r²SCAN+rVV10 with spin–orbit coupling": 1.82}, "below_the_conduction_band_eV": {"HSE06": 0.0, "screened hybrid": 0.19, "r²SCAN+rVV10": -0.21, "rev-vdW-DF2": -0.25, "r²SCAN+rVV10 with spin–orbit coupling": -0.22}}], "agreement_of_the_methods": "HSE06, r²SCAN+rVV10 and rev-vdW-DF2 agree on the sign of the formation energy from the elements, and span 0.28 eV, or 54% of the largest. HSE06, screened hybrid, r²SCAN+rVV10 and rev-vdW-DF2 agree on its charge at mid-gap, though a level lies close to there. From the vacuum, the 4 functionals' (+1/0) levels span 0.06 eV, or 3% of HSE06's gap. From the vacuum, the 4 functionals' (0/-1) levels span 0.07 eV, or 3% of HSE06's gap.", "states": [{"charge": 1, "method": "HSE06", "net_spin_μB": 0, "structure": "One F lies 0.33 Å inwards from a site of S, with 3 Mo at 2.21 Å.", "Bader_charges_e": ["F -0.73"], "one_electron_levels_in_the_gap_eV": {"HSE06": ["1.92 (×2): empty, 76% on Mo, 12% on Se, 10% on S"], "r²SCAN+rVV10 with spin–orbit coupling": ["1.40 (×4): empty", "1.55 (×2): empty"]}, "charge_correction_eV": 0.73, "nearest_atoms": ["F 0.00 0.00 1.24", "Mo 0.00 -1.85 0.04", "Mo -1.60 0.93 0.04", "Mo 1.60 0.93 0.04", "Se 0.00 0.00 -1.65", "S 1.60 2.75 1.57", "S -1.58 -2.76 1.58", "S -1.60 2.75 1.58", "S 1.58 -2.76 1.57", "S 3.18 0.01 1.57", "S -3.18 0.01 1.58", "Mo 3.19 -1.84 0.06", "Mo 0.00 3.68 0.06", "Mo -3.19 -1.84 0.06"]}, {"charge": 0, "method": "HSE06", "net_spin_μB": 1, "structure": "One F lies 0.21 Å inwards and 0.32 Å sideways from a site of S, with 2 Mo at 2.14 Å. From it, that site's other neighbours are 1 Mo at 2.69 Å.", "largest_moments_μB": ["Mo 0.82", "F 0.05"], "Bader_charges_e": ["F -0.74"], "one_electron_levels_in_the_gap_eV": {"HSE06": ["0.65: up, filled, 65% on Mo, 16% on S, 13% on Se, 7% on F"], "r²SCAN+rVV10 with spin–orbit coupling": ["0.83: filled"]}, "nearest_atoms": ["F 0.00 0.00 1.37", "Mo 1.34 1.06 0.08", "Mo -0.25 -1.69 0.08", "Mo -1.97 1.14 -0.07", "S 1.34 -2.62 1.59", "S 2.94 0.15 1.59", "Se -0.29 0.17 -1.60", "S 1.30 2.91 1.59", "S -1.87 -2.58 1.59", "S -3.46 0.19 1.54", "S -1.90 2.91 1.54", "Mo 2.93 -1.69 0.07"]}, {"charge": -1, "method": "HSE06", "net_spin_μB": 2, "structure": "One F lies 0.26 Å inwards and 0.36 Å sideways from a site of S, with 2 Mo at 2.16 Å. From it, that site's other neighbours are 1 Mo at 2.69 Å.", "largest_moments_μB": ["Mo 0.84", "Mo 0.62", "Mo 0.58", "Mo -0.25", "F 0.08", "Mo -0.07", "Mo -0.07"], "Bader_charges_e": ["F -0.76"], "one_electron_levels_in_the_gap_eV": {"HSE06": ["0.79: up, filled, 66% on Mo, 15% on S, 12% on Se, 7% on F", "1.27: up, filled, 69% on Mo, 17% on Se, 11% on S", "0.00: down, filled, 63% on Mo, 24% on S, 12% on Se", "0.22: down, filled, 70% on Mo, 15% on Se, 13% on S"], "r²SCAN+rVV10 with spin–orbit coupling": ["0.00: filled", "0.96: filled", "1.41: filled"]}, "charge_correction_eV": 0.74, "nearest_atoms": ["F 0.00 0.00 1.32", "Mo 1.33 1.16 0.08", "Mo -0.36 -1.74 0.08", "Mo -2.00 1.15 -0.05", "S 1.29 -2.61 1.59", "S 2.91 0.18 1.59", "Se -0.30 0.17 -1.58", "S -1.92 2.92 1.55", "S -3.50 0.20 1.55", "S 1.27 2.97 1.62", "S -1.95 -2.60 1.62", "Mo 2.92 -1.69 0.08"], "next_states_found": [{"higher_by_eV": {"HSE06": 0.03}, "net_spin_μB": 0, "structure": "One F lies 0.26 Å inwards and 0.38 Å sideways from a site of S, with 2 Mo at 2.16 Å. From it, that site's other neighbours are 1 Mo at 2.71 Å. Its moments are opposed (a broken-symmetry state), so this isn't a true gap between multiplets."}, {"higher_by_eV": {"HSE06": 0.19}, "net_spin_μB": 0, "structure": "One F lies 0.07 Å inwards and 0.51 Å sideways from a site of S, with 2 Mo at 2.13 Å. From it, that site's other neighbours are 1 Mo at 2.96 Å."}]}], "run_times": ["r²SCAN+rVV10 single point in our DFT code (48 atoms): 18 s on 4 vCPUs (AMD EPYC).", "r²SCAN+rVV10 rough relaxations of the search, up to eight in turn, in our DFT code, 19 runs (48 atoms): 36 to 1,651 s each on 4 vCPUs (AMD EPYC 9755).", "relaxations with a learned potential, and not DFT (48 atoms): 4 s on one shared H100.", "relaxations with the learned potential PET-MAD, and not DFT (48 atoms): 115 s on 16 vCPUs (Intel Xeon).", "r²SCAN+rVV10 single point in our DFT code, 5 runs (108 atoms): 34 to 164 s each on 16 vCPUs (AMD EPYC, AMD EPYC 9755, Intel Xeon 6975P-C).", "r²SCAN+rVV10 relaxation in our DFT code, 10 runs (108 atoms): 99 to 393 s each on 16 vCPUs (AMD EPYC 9755, Intel Xeon 6975P-C, Intel Xeon Platinum 8488C).", "HSE06 single point in our DFT code (108 atoms): 14 s on one H200.", "HSE06 relaxation in our DFT code, 8 runs (108 atoms): 14 to 60 s each on one H100.", "HSE06 search for a lower electronic state in our DFT code, 3 runs (108 atoms): 49 to 65 s each on one H100.", "r²SCAN+rVV10 search for a lower electronic state in our DFT code, 4 runs (108 atoms): 519 to 1,349 s each on 16 vCPUs (Intel Xeon 6975P-C, Intel Xeon Platinum 8259CL).", "screened hybrid single point in our DFT code (108 atoms): 28 s on one H200.", "screened hybrid single point with a search for a lower electronic state in our DFT code, 3 runs (108 atoms): 47 to 125 s each on one H100.", "rev-vdW-DF2 single point in our DFT code (108 atoms): 40 s on 16 vCPUs (AMD EPYC).", "rev-vdW-DF2 relaxation with a search for a lower electronic state in our DFT code, 3 runs (108 atoms): 96 to 543 s each on 16 vCPUs (Intel Xeon 6975P-C).", "r²SCAN+rVV10 spin–orbit single point in our DFT code (108 atoms): 14 s on one H200.", "r²SCAN+rVV10 spin–orbit single point with a search for a lower electronic state in our DFT code, 3 runs (108 atoms): 24 to 52 s each on one H100."]}